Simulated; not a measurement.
{"formula": "Zr3CuAu2Al3", "space_group": "P-62m", "property": "electric field gradients and quadrupole couplings", "method": {"name": "r²SCAN", "program": "dft", "known_error": "These runs use's own PAW data, which differ from the ground state's."}, "notes": ["The gradients are for atoms at rest. Vzz is the tensor's principal value of largest size. A coupling is the size of eQVzz/h, for the isotope's tabulated quadrupole moment Q (Stone, IAEA, INDC(NDS)-0833, 2021).", "Spin–orbit coupling is left out, which can move the gradients at and beside Au. In our tests it moved some heavy elements' by next to nothing, and Bi's in Bi₂Se₃ by over half."], "caution": "Some of these results are doubtful; see the notes after them.", "structure": {"cell": {"a": 6.802, "c": 4.024}, "sites": [["Zr", "3f", 0.4053, 0, 0], ["Cu", "1a", 0, 0, 0], ["Au", "2d", "1/3", "2/3", 0.5], ["Al", "3g", 0.7605, 0, 0.5]], "relaxed_in": "r²SCAN", "starting_structure": "a calculated one from the Alexandria database"}, "values": {"sites": {"Zr": {"Vzz_1e21_V_per_m2": -7.22, "asymmetry": 0.89, "isotope": "91Zr", "quadrupole_coupling_size_MHz": 30.7, "highest_NQR_line_MHz": 8.28}, "Cu": {"Vzz_1e21_V_per_m2": -0.29, "asymmetry": 0.0, "isotope": "63Cu", "quadrupole_coupling_size_MHz": 1.53, "highest_NQR_line_MHz": 0.764}, "Au": {"Vzz_1e21_V_per_m2": -20.4, "asymmetry": 0.0, "Vzz_axis": "along c", "isotope": "197Au", "quadrupole_coupling_size_MHz": 269, "highest_NQR_line_MHz": 135}, "Al": {"Vzz_1e21_V_per_m2": -1.07, "asymmetry": 0.43, "isotope": "27Al", "quadrupole_coupling_size_MHz": 3.81, "highest_NQR_line_MHz": 1.1}}}, "ground_state": {"method": "r²SCAN", "program": "dft", "energy_above_hull_meV_per_atom": 3, "magnetic_order": "none"}, "notes_on_the_results": {"notes": ["By Löwdin's projections in the DFT code, Au's d orbitals hold 9.46 electrons, and dxy + dx²−y² − (dxz + dyz)/2 − dz² is 0.00, with z along the axis of Vzz. These counts move charge from anions to cations, so they compare only between sites with like neighbours, and to about 0.03 electron. A positive imbalance makes Vzz more positive, but uneven p orbitals, which aren't counted, often outweigh it.", "The gradient at Au is less sure than the known error says. Those of linear gold(I) were 11 to 38% too small, and those of square-planar gold(III) up to 1.9 mm/s off, most of all where the measured one is near zero.", "At Zr, Cu and Al, a coarser mesh of k-points may change the gradient by up to a quarter, or by 0.04 × 10²¹ V/m² where it is small.", "Where the asymmetry is near 1, Vzz's sign and axis say little."]}, "run_times": {"this_property": ["r²SCAN single point with electric field gradients (9 atoms, 2,880 k-points): 2.1 min on 4 vCPUs (Intel Xeon).", "r²SCAN single point with electric field gradients on a coarser k-mesh as a check (9 atoms, 1,600 k-points): 74 s on 4 vCPUs (Intel Xeon).", "r²SCAN single point (9 atoms, 768 k-points): 32 s on 4 vCPUs (AMD EPYC).", "Together these used 15 vCPU-minutes."]}}